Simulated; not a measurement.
{"conductor": "TiC (rock salt)", "boundary": "Σ5 (210)[001] symmetric tilt boundary", "disorientation_deg": 36.9, "series": ["The resistance of grain boundaries in TiC (rock salt): symmetric tilt about [001]", "The resistance of grain boundaries in TiC (rock salt): symmetric tilt about [11-2]", "The resistance of grain boundaries in TiC (rock salt): the misorientation of the (310) twin, on other planes through [001]", "The resistance of the Σ5 (210)[001] symmetric tilt boundary in cubic conductors"], "method": "Landauer transmission at zero bias between two semi-infinite perfect crystals, from plane-wave PAW DFT in our DFT code, in r²SCAN, PBEsol and LAK (the meta-GGA of Lebeda, Aschebrock and Kümmel), all on one structure. The junction's potential comes from a slab of 142 atoms, with about 25 Å or more of each crystal, k-points that span 57 Å or more, Fermi–Dirac occupations at 300 K and no search for lower electronic states. Each crystal's potential comes from a bulk run of its own. The plane waves fade out smoothly around 390 eV in r²SCAN, 390 eV in PBEsol and 570 eV in LAK. The conductance per area, G, is averaged over the electrons' energies at 300 K, with the atoms at rest, and is summed over 1,482 inequivalent k-points in r²SCAN, which the program refined. With G₁ and G₂ the perfect crystals' ballistic conductances, the specific resistance is 1/G − (1/G₁ + 1/G₂)/2, a formula that takes the arriving electrons' directions to be randomised. 1 fΩ m² is 10⁻¹⁵ Ω m². In r²SCAN, PBEsol and LAK we left out the program's second self-consistent run, at 300 K and on refined k-points.", "structure_found_by": "The clean boundary is flat, ordered and at 0 K. 589 trials on interatomic potentials, ranked by the learned potential PET-MAD, proposed its forms, at the crystal's own composition. r²SCAN relaxed the best in a periodic bicrystal, whose boundaries are about 13 Å apart, and this is the lowest that ended soundly, or the simplest that ties with it. It was then set between two perfect crystals at r²SCAN's lattice, which were held at the offset of that bicrystal's grains, and r²SCAN relaxed the 18 Å between them again, in a slab with about 7 Å or more of each.", "tests": "On 15 ordered grain boundaries in 11 conductors, 25 Å of each crystal in the slab changed the resistance by at most 0.5%. Relaxing a region about 10 Å thicker around each of those boundaries changed its resistance by at most 2%. As a second code, SIESTA with TBtrans repeated 200 of our smaller ordered boundaries in PBEsol, on the same structures and by the same formula. Of those, 95 had a guest, and 183 were drawn at random. It gave no result on 2 more. Our DFT code's whole resistance differed from SIESTA's by a median 1.3%, and by at most 20%.", "lab_check": "We found no usable measurement of the resistance of a boundary or fault in such a compound. On elemental metals' clean boundaries this method missed its lab check, as in earlier studies, since real polycrystals resisted up to several times as much.", "doubts": ["Some of these results are doubtful; see the notes after them."], "results": {"r²SCAN": {"specific_resistance_fOhm_m2": 12.4, "conductance_per_fOhm_m2": 0.0642, "perfect_crystal's_ballistic_conductance_per_fOhm_m2": 0.318, "percent_of_channels_reflected": 79.8, "program's_estimate_of_the_k_sum's_error_in_the_conductance_percent": 0.9}, "PBEsol": {"specific_resistance_fOhm_m2": 11.9, "conductance_per_fOhm_m2": 0.06653, "perfect_crystal's_ballistic_conductance_per_fOhm_m2": 0.318, "percent_of_channels_reflected": 79.0, "program's_estimate_of_the_k_sum's_error_in_the_conductance_percent": 0.8}, "LAK": {"specific_resistance_fOhm_m2": 12.4, "conductance_per_fOhm_m2": 0.06444, "perfect_crystal's_ballistic_conductance_per_fOhm_m2": 0.322, "percent_of_channels_reflected": 80.0, "program's_estimate_of_the_k_sum's_error_in_the_conductance_percent": 0.8}}, "range_across_methods_as_percent_of_their_mean": 4.5, "resistivity_that_one_such_boundary_across_a_line_every_10_nm_would_add_uOhm_cm": {"r²SCAN": 124, "PBEsol": 119, "LAK": 124}, "copper_calculated_likewise": {"boundary": "Σ5 (210)[001] symmetric tilt boundary", "specific_resistance_fOhm_m2": {"r²SCAN": 0.142, "PBEsol": 0.14, "LAK": 0.146}, "this_boundary's_over_that": {"r²SCAN": 87, "PBEsol": 85, "LAK": 85}}, "the_boundary": {"about": "In r²SCAN, for the clean boundary in the periodic bicrystal. A bond joins unlike atoms within 2.7 Å. An atom is disturbed if its neighbours lie, as a root mean square, over a tenth of the shortest bond from their places in either grain.", "lattice_constants_A": [4.328, 4.328, 4.328], "energy_J_m2": 2.34, "excess_volume_A3_per_A2": 0.08, "repeat's_area_A2": 20.9, "the_boundary's_plane_is": "no mirror or glide plane", "disturbed_atoms_per_nm2": 47.8, "net_bonds_missing_per_nm2": 0.0, "shortest_distances_A": {"bicrystal": {"C–C": 1.46, "C–Ti": 1.99, "Ti–Ti": 2.5}, "bulk": {"C–C": 3.06, "C–Ti": 2.16, "Ti–Ti": 3.06}}}, "its_electrons": {"method": "r²SCAN", "percent_reflected_at_0.15_eV_below_the_Fermi_level_at_it_and_0.15_eV_above": [85, 81, 67], "least_and_most_Bader_charge_e": {"between_the_crystals": {"C": [-1.87, -1.27], "Ti": [1.59, 1.79]}, "in_the_lower_crystal": {"C": -1.79, "Ti": 1.79}}}, "structure": {"repeat_in_the_plane_A": [[4.3276, 0.0, 0.0], [-2.1638, 4.8384, 0.0]], "lower_crystal": {"fills_the_heights_below_A": 3.426, "vectors_A": [[-4.3276, 0.0, 0.0], [-2.1638, -4.8384, 0.0], [-2.1638, -1.9353, 0.9677]], "atoms_A": [["Ti", -2.38, 4.355, 2.942], ["C", -0.216, 3.387, 5.845]]}, "atoms_between_A": [["C", 1.948, 2.421, 3.909], ["Ti", -0.216, 2.424, 3.912], ["C", -0.215, 0.487, 4.876], ["Ti", 1.947, 0.489, 4.872], ["C", -0.216, 3.389, 5.844], ["Ti", 1.948, 3.388, 5.831], ["C", 1.95, 1.454, 6.813], ["Ti", -0.216, 1.457, 6.8], ["Ti", -0.216, 4.345, 7.749], ["C", 1.95, 4.363, 7.797], ["Ti", 1.95, 2.43, 8.711], ["C", -0.212, 2.419, 8.768], ["Ti", 4.109, 0.456, 9.652], ["C", 1.948, 0.478, 9.702], ["Ti", -0.204, 3.415, 10.689], ["C", 1.968, 3.386, 10.731], ["Ti", 1.865, 1.434, 11.447], ["C", -0.281, 1.57, 11.981], ["C", 0.0, 4.481, 12.658], ["Ti", 2.164, 4.347, 12.658], ["C", 0.281, 1.57, 13.335], ["Ti", 2.463, 1.434, 13.87], ["C", 2.36, 3.386, 14.586], ["Ti", 0.204, 3.415, 14.628], ["C", 2.379, 0.478, 15.615], ["Ti", 0.219, 0.456, 15.665], ["C", 0.212, 2.419, 16.549], ["Ti", 2.377, 2.43, 16.605], ["C", -1.95, 4.363, 17.519], ["Ti", 0.216, 4.345, 17.568], ["Ti", 0.216, 1.457, 18.516], ["C", 2.378, 1.454, 18.504], ["C", 0.216, 3.389, 19.473], ["Ti", 2.379, 3.388, 19.486], ["C", 0.215, 0.487, 20.441], ["Ti", 2.38, 0.489, 20.445], ["C", 2.379, 2.421, 21.408], ["Ti", 0.216, 2.424, 21.405]], "upper_crystal": {"fills_the_heights_above_A": 21.891, "vectors_A": [[4.3276, 0.0, 0.0], [2.1638, 4.8384, 0.0], [2.1638, 1.9353, 0.9677]], "atoms_A": [["Ti", 4.544, 0.484, 15.601], ["C", 2.38, 1.452, 18.504]]}}, "notes_on_the_results": {"doubts": ["In the transmission's longer slab r²SCAN leaves a force of 0.13 eV/Å on a relaxed atom."]}, "run_times": ["r²SCAN relaxation between two leads, in our DFT code (66 atoms): 61 s on 32 vCPUs (Intel Xeon).", "r²SCAN transmission in our DFT code (142 atoms): 887 s on 32 vCPUs (AMD EPYC).", "PBEsol transmission in our DFT code (142 atoms): 2,260 s on 32 vCPUs (Intel Xeon).", "LAK transmission in our DFT code (142 atoms): 1,195 s on 32 vCPUs (AMD EPYC)."]}